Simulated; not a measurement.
{"step": "Co(CO)3(NO)* → Co(CO)3* + NO*", "face": "CoSi₂(110)", "about": "Part of a network of reactions for the thermal atomic layer deposition of CoSi2 on itself. The slab was cut from the crystal at rev-vdW-DF2's lattice (a = 5.349 Å), and is 7.6 Å thick, with its lowest 60% of atoms held and Co and Si outermost. In rev-vdW-DF2 its surface energy is 16% above that of the lowest face that was tried, (111), at chemical potentials midway between those of the film's equilibria with its two neighbouring solids. In rev-vdW-DF2's tests of this slab with Cl, CO and an adatom, a finer k-mesh than the energies' moved an energy of adsorption by up to 0.03 eV (1.8%), a wider cell (where the site was the same) by 0.02 eV (1.3%), and more held layers by 0.03 eV (1.8%), where the percentages are of those energies' mean size.", "method": "Plane-wave PAW DFT in our DFT code. rev-vdW-DF2 made the structures and vibrations, from starts that learned potentials proposed, and r²SCAN+rVV10, optB88-vdW and RPBE are single points on those structures. optB88-vdW is close kin to rev-vdW-DF2, so their agreement shows little, and RPBE has no dispersion, so it binds large fragments too weakly. A star marks what is adsorbed. Each fragment is alone in its cell on a clean face, where a film that grows is crowded and rough. Energies are electronic, with no zero-point energy unless they say so. The slab is Co30Si60, with its lowest 54 atoms held, in a cell of 1.21 nm² by 25 Å, with a dipole correction. Its k-mesh is 2×2 shifted for structures and 3×3 shifted for energies, which are extrapolated from a Gaussian smearing of 0.2 eV. Each energy had a search for lower electronic states. rev-vdW-DF2's also tested for a magnet, and the other methods have spin only where it found one. Wavenumbers are with the slab held still, so by the reduced mass the stretch of a bond to one of its atoms is too low, by up to about half where that atom is much the lighter. Reactants and products are each at their lowest found, and apart, from runs that aren't among those timed here. For a metal complex that any cycle doses, a whole silane, H2, O2, O3 and N2O, that is only among the forms in which it lands from the gas. Free molecules and solids were relaxed in rev-vdW-DF2 too, in cells and meshes of their own, and each method has one cutoff for them and the slab. Atoms count as bonded within 1.22 times the sum of their covalent radii plus 0.1 Å, and hollows of different stacking aren't told apart.", "search": "The learned potential PET-MAD began 18 scans and 40 guesses with the bonds half made, and refined the lowest, which it also tried at 24 other places. Another learned potential climbed from 32 copies of the lowest tops. DFT tried 1 of the lowest paths, and a lower one may exist. Moves between sites and conformers are taken to be faster than the step. One calculator jumped between all these structures, which is the likely cause of any warning on its trajectory's energy.", "known_errors": ["Against 15 barriers of small molecules on Ru, Rh, Ir and NiAl, derived from measurements (three are those of functionals that match molecular beams, one of them RPBE), the mean absolute error was 0.41 eV (46% of the mean size) in rev-vdW-DF2, 0.50 (55%) in r²SCAN+rVV10, 0.35 (39%) in optB88-vdW and 0.16 (18%) in RPBE. On average rev-vdW-DF2 put the 7 from the gas 0.56 eV (77%) too low, the 5 splittings on the surface 0.29 eV (31%) too low and the 3 recombinations 0.28 eV (22%) too high. In rev-vdW-DF2, 29 differences between them of over 0.2 eV (0.87 on average) were 58% off, and 86% had the right sign. So rev-vdW-DF2 missed our pass mark (0.2 eV and 25%, with differences under 50% off and 85% right in sign). RPBE met it. Trends between faces are barely tested. No measured case had a halogen, a precursor or a large ligand, or was on Mo or a silicide.", "In all 26 whole reactions that were checked against tabulated enthalpies (of metal halides, carbonyls and RuO₄), all four methods put the way from the gaseous precursor to the film too far uphill, by a mean 1.6 to 1.9 eV a molecule (47% to 57% of the mean size). Their spread doesn't show this error, and how it's shared among the steps is unknown.", "A random 162 steps were searched again on PET-MAD alone, about three times as hard and from another seed. In rev-vdW-DF2 its top was over 0.1 eV lower (about 14% of a typical barrier) in 24, and that much higher in 11. Only 10 of the lower ones were converged saddles that lead to the products, and those were at most 0.5 eV lower.", "As a test of the program alone, VASP made r²SCAN+rVV10 single points on the same structures for 1099 steps of smaller fragments without spin. Its barriers differed from our DFT code's by a mean 0.004 eV (0.6% of their mean size), and by at most 0.03."], "outcome": "The top is a saddle that was converged on DFT's forces, with a negative curvature along its mode. DFT relaxations from its two sides gave the structures before and after it. Those could stop at 0.05 eV/Å, so either may be a shelf and no true minimum. The Co–O distance is already 2.27 Å in the minimum before this saddle, as such a bond is stretched in the reactant too.", "top_above_the_reactants_eV": {"rev-vdW-DF2": 0.0, "r²SCAN+rVV10": 0.04, "optB88-vdW": -0.01, "RPBE": -0.07, "range": "0.11 eV, of values near zero (0.05 eV without RPBE)"}, "top_above_the_free_molecule_eV": {"rev-vdW-DF2": -2.38, "r²SCAN+rVV10": -2.74, "optB88-vdW": -2.39, "RPBE": -0.95, "range": "1.79 eV, 85% of their mean size (0.36 eV without RPBE)", "signs": "agree"}, "reaction_energy_eV": {"rev-vdW-DF2": -0.41, "r²SCAN+rVV10": -0.42, "optB88-vdW": -0.39, "RPBE": -0.86, "range": "0.47 eV, 90% of their mean size (0.03 eV without RPBE)", "signs": "agree"}, "rates": {"about": "By transition-state theory, at kT/h over the highest in free energy of the top and the two sides, with no tunnelling, diffusion or count of equivalent paths. Where two fragments meet, a constant is per site, and is to be multiplied by both coverages. The adsorbate's atoms vibrate harmonically on a rigid slab, with imaginary modes and those under 50 cm⁻¹ raised to that, which understates the entropy of what is loosely bound.", "°C": [200, 300, 400], "forward": {"rev-vdW-DF2_zero_point_change_to_the_top_eV": -0.01, "rev-vdW-DF2_prefactor_over_the_top_at_300_°C_per_s": "2.7e+12", "log10_rate_constant_per_s": {"rev-vdW-DF2": [12.5, 12.5, 12.5], "r²SCAN+rVV10": [12.1, 12.1, 12.2], "optB88-vdW": [12.7, 12.6, 12.6], "RPBE": [13.0, 13.1, 13.0], "range": [0.9, 1.0, 0.8], "range_without_RPBE": [0.6, 0.5, 0.4]}}, "backward": {"rev-vdW-DF2_zero_point_change_to_the_top_eV": -0.05, "rev-vdW-DF2_prefactor_over_the_top_at_300_°C_per_s": "1.2e+11", "log10_rate_constant_per_s": {"rev-vdW-DF2": [7.3, 8.0, 8.4], "r²SCAN+rVV10": [6.7, 7.4, 8.0], "optB88-vdW": [7.6, 8.2, 8.7], "RPBE": [2.9, 4.5, 5.5], "range": [4.7, 3.7, 3.2], "range_without_RPBE": [0.9, 0.8, 0.7]}}, "from_the_gas": {"about": "Of an ideal gas that is trapped at every collision, and then either leaves or takes this step, on 15 sites a nm².", "collisions_per_site_and_s_at_10_Pa": [6100.0, 5600.0, 5100.0], "log10_chance_per_collision": {"rev-vdW-DF2": [0.0, 0.0, 0.0], "r²SCAN+rVV10": [0.0, 0.0, 0.0], "optB88-vdW": [0.0, 0.0, 0.0], "RPBE": [0.0, 0.0, -0.1], "range": [0.0, 0.0, 0.1], "range_without_RPBE": [0.0, 0.0, 0.0]}}}, "in_rev-vdW-DF2": {"apart": {"Co(CO)3(NO)*": "Co to 2 Co and 2 Si; C to 1 Co (×2); N to 2 Si", "Co(CO)3*": "Co to 2 Co and 2 Si; C to 1 Co", "NO*": "N to 1 Co"}, "along_the_path": {"before": {"eV_against_the_top_on_the_structures_mesh": -0.01, "parting_Co1–O9_Å": 2.27, "bonded": "Co to 2 Co and 2 Si; C to 1 Co (×2); N to 2 Si"}, "top": {"eV_against_the_top_on_the_structures_mesh": 0.0, "parting_Co1–O9_Å": 2.6, "bonded": "Co to 2 Co and 2 Si; C to 1 Co (×2); N to 2 Si"}, "after": {"eV_against_the_top_on_the_structures_mesh": -0.01, "parting_Co1–O9_Å": 3.02, "bonded": "Co to 2 Co and 2 Si; C to 1 Co (×2); N to 2 Si"}}, "at_the_top": {"bonds_to_the_slab_Å": {"Co1–Si(s)": [2.21, 2.46], "Co1–Co(s)": [2.53, 2.54], "C2–Co(s)": [1.89], "C4–Co(s)": [1.89], "N8–Si(s)": [1.81, 1.82]}, "own_bonds_Å": {"Co1–C2": 1.97, "C2–O3": 1.17, "Co1–C4": 1.97, "C4–O5": 1.17, "Co1–C6": 1.77, "C6–O7": 1.15, "N8–O9": 1.28}, "bader_charge_e": -1.83, "bader_charges_e": {"Co1": 0.34, "C2": 0.76, "O3": -1.07, "C4": 0.77, "O5": -1.07, "C6": 0.95, "O7": -1.1, "N8": -0.97, "O9": -0.44}, "work_function_eV": {"clean": 5.09, "with_it": 5.76}, "d_band_centre_of_the_bonded_atoms_when_clean_eV": -1.17, "largest_move_of_a_slab_atom_Å": 0.19, "wavenumbers_cm-1": "46 52 75 77 96 119 147 185 192 235 239 275 292 375 378 381 403 412 427 440 497 504 603 1170 1843 1858 2019", "structure_Å": "Co1 0.00 0.00 1.79; C2 1.02 -1.67 2.00; O3 1.45 -2.19 2.95; C4 -0.29 1.94 2.00; O5 -0.29 2.61 2.95; C6 -1.17 -0.42 3.05; O7 -1.98 -0.72 3.81; N8 2.71 1.00 1.15; O9 2.37 0.88 2.37; Co(s) 0.86 -1.70 0.11; Co(s) -0.44 1.85 0.11; Si(s) 1.48 0.53 -0.11; Si(s) -1.11 -0.40 -0.08; Si(s) 4.06 1.50 0.03"}}, "notes": ["In RPBE the top lies below the reactants or the products, so the barrier is only the rise to the higher of those."], "doubts": ["Some of these results are doubtful; see the notes after them."], "notes_on_the_results": {"doubts": ["Co(CO)3(NO)* has a ligand that touches its Co only by another atom than the usual N, which is 2.76 Å away.", "Co(CO)3(NO)* is 0.16 eV higher in rev-vdW-DF2 in the lowest pose found with no bond past the usual limit.", "On a rigid slab the saddle has no imaginary mode, so its lowest one is left out of the rates.", "On PET-MAD the molecule broke as it landed in 19 of 112 tries, so it probably also has a faster way to split than this one."]}, "run_times": ["a search for a fragment's poses with the learned potential PET-MAD (99 atoms): 2,478 s on 16 vCPUs (Intel Xeon).", "a search for a step's saddles with the learned potential PET-MAD (99 atoms): 3,021 s on 16 vCPUs (Intel Xeon).", "rev-vdW-DF2 search for a saddle and its ends in our DFT code, with the learned potential PET-MAD choosing the steps, 4 runs (99 atoms): 195 to 2,154 s each on 16 vCPUs (AMD EPYC, Intel Xeon).", "rev-vdW-DF2 relaxation of a slab in our DFT code (90 atoms): 25 s on 16 vCPUs (AMD EPYC).", "rev-vdW-DF2 single point on a slab in our DFT code, with a search for lower electronic states, 3 runs (90 to 99 atoms): 59 to 470 s each on 16 vCPUs (AMD EPYC, Intel Xeon).", "r²SCAN+rVV10 single point on a slab in our DFT code, with a search for lower electronic states, 2 runs (90 to 99 atoms): 132 to 150 s each on 16 vCPUs (AMD EPYC).", "optB88-vdW single point on a slab in our DFT code, with a search for lower electronic states, 2 runs (90 to 99 atoms): 120 to 154 s each on 16 vCPUs (Intel Xeon).", "RPBE single point on a slab in our DFT code, with a search for lower electronic states, 2 runs (90 to 99 atoms): 38 to 70 s each on 16 vCPUs (AMD EPYC).", "searches for saddles and their ends with a learned potential, and not DFT (99 atoms): 43 s on one shared H100.", "rev-vdW-DF2 force constants of an adsorbate by finite differences in our DFT code, 2 runs (99 atoms): 606 to 970 s each on 16 vCPUs (AMD EPYC, Intel Xeon)."]}